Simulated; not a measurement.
{"formula": "FrCa(CO3)F", "space_group": "P-62m", "property": "spin–orbit splittings at the band edges", "method": {"name": "r²SCAN with spin–orbit coupling", "program": "dft", "known_error": "In our tests on 11 semiconductors with no atom heavier than tellurium, r²SCAN's split-off energies were typically 5% under the measured ones (in Carrier and Wei, arXiv:cond-mat/0403409), while its gaps are usually too narrow, and its spin splittings have had only one test against measurement (Sakano et al., arXiv:1205.3005)."}, "notes": ["The bands, and so the gap, were made self-consistent with spin–orbit coupling, with no atom moved.", "The remaining notes are on the crystal's structure and ground state.", "Nearly all the compounds of Fr from which the hull is built are copies of like elements' compounds, so a missing competing phase is likelier than usual.", "The gap in r²SCAN is typically 20 to 30% too narrow, by our tests."], "structure": {"cell": {"a": 9.347, "c": 4.615}, "sites": [["Fr", "3f", 0.2792, 0, 0], ["Ca", "3g", 0.6143, 0, 0.5], ["C", "1b", 0, 0, 0.5], ["C", "2d", "1/3", "2/3", 0.5], ["O", "3g", 0.8622, 0, 0.5], ["O", "6k", 0.2074, 0.5196, 0.5], ["F", "3f", 0.6156, 0, 0]], "relaxed_in": "r²SCAN", "starting_structure": "a guess, made by putting other elements into another crystal's structure, with its cell estimated from like compounds, by learned potentials and a fit to DFT's volumes"}, "values": {"r²SCAN_gap_without_the_coupling_eV": 4.98, "r²SCAN_gap_with_the_coupling_eV": 4.98, "valence_top_at": "Γ", "conduction_bottom_at": "Γ", "valence_spin_splitting_meV": 0, "valence_spin_splitting_coefficient_α_eV_Å": "under 0.05", "conduction_spin_splitting_meV": 0, "conduction_spin_splitting_coefficient_α_eV_Å": "under 0.05"}, "ground_state": {"method": "r²SCAN", "program": "dft", "energy_above_hull_meV_per_atom": 0, "magnetic_order": "none"}, "notes_on_the_results": {"notes": ["Without the coupling, neither edge is a threefold level that lies clear of the other bands, so no split-off energy is given.", "Spins at the valence edge: the band's two branches lie within 1 meV of each other. Near Γ they have no splitting that is linear in k, or one with a coefficient under 0.05 eV Å.", "Spins at the conduction edge: the band's two branches lie within 1 meV of each other. Near Γ they have no splitting that is linear in k, or one with a coefficient under 0.05 eV Å."]}, "run_times": {"this_property": ["r²SCAN+SOC single point with band energies (21 atoms, 45 k-points, with a search for the band edges over many further k-points): 5.1 min on 16 vCPUs (Intel Xeon)."]}}